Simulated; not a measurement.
{"formula": "Pd3Pt", "space_group": "I4/mmm", "property": "band gap", "method": {"name": "HSE06, without phonons or spin–orbit coupling", "program": "dft", "known_error": "In our tests HSE06 closed several narrow gaps, of up to 0.3 eV, and an optical one of 0.75 eV. A zero can also be false where the real crystal has a lower symmetry."}, "notes": ["The remaining notes are on the crystal's structure and ground state.", "The magnetic orders were compared without spin–orbit coupling, which is strong on Pt, and can change which is lowest."], "caution": "The crystal's structure or ground state is in some doubt; see the notes after the results.", "values": {"band_gap_eV": 0.0}, "structure": {"cell": {"a": 3.916, "c": 7.842}, "sites": [["Pd", "2a", 0, 0, 0], ["Pd", "4d", 0, 0.5, 0.25], ["Pt", "2b", 0, 0, 0.5]], "relaxed_in": "r²SCAN", "starting_structure": "a calculated one from the Alexandria database"}, "ground_state": {"method": "r²SCAN", "program": "dft", "energy_above_hull_meV_per_atom": 4, "band_gap_eV": 0.0, "band_gap_with_spin_orbit_eV": 0.0, "magnetic_order": "ferromagnetic"}, "notes_on_the_results": {"notes": ["Neither spin has a gap at the Fermi level in HSE06.", "The remaining notes are on the crystal's structure and ground state.", "DFT often gives a metal weak moments that the real one lacks, so this one's may not be real."]}, "run_times": {"this_property": ["HSE06 single point with band energies (4 atoms, 245 k-points, bands at 13 k-points, spin-polarised): 26 s on 16 vCPUs (AMD EPYC).", "HSE06 single point (4 atoms, 245 k-points, spin-polarised): 15 s on 16 vCPUs (AMD EPYC).", "Together these used 11 vCPU-minutes."]}}